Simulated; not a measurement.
{"formula": "Bi2Te2O5(TeO3)2", "space_group": "P2_1/c", "property": "point defect", "of": {"defect": "N on O's site", "site": ["O", "4e", 0.3673, 0.519, 0.0373]}, "method": {"name": "HSE06 supercell at one k-point, with the atoms held where r²SCAN left them after a search in PBEsol, and corrected for its size", "program": "VASP 6.6.1, with our DFT code for the band gap and the permittivities, and pydefect 0.10.1 for the correction", "known_error": "Only two deep acceptors' levels were checked, which were 0.06 and 0.13 eV deeper than measured."}, "notes": ["Only the nearest neighbours are listed, so longer bonds may be left out.", "In such a compound of Bi, HSE06's gap may be too wide as well as too narrow, and the levels' depths err with it.", "The remaining notes are on the crystal's structure and ground state.", "Without spin–orbit coupling, the gap in r²SCAN of a compound of Pb, Bi or Po can be far wider than the real one, as it is in PbTe and Bi₂Te₃.", "With spin–orbit coupling a gap in r²SCAN is usually too narrow, so it needn't be nearer the real one than the gap without."], "caution": "Some of these results are doubtful; see the notes after them.", "structure": {"cell": {"a": 7.019, "b": 8.015, "c": 19.64, "beta": 105.76}, "sites": [["Bi", "4e", 0.143, 0.1183, 0.0778], ["Bi", "4e", 0.347, 0.6106, 0.915], ["Te", "4e", 0.0351, 0.1643, 0.2542], ["Te", "4e", 0.1827, 0.6431, 0.0722], ["Te", "4e", 0.3395, 0.1197, 0.926], ["Te", "4e", 0.4874, 0.0846, 0.7424], ["O", "4e", 0.0571, 0.6762, 0.9702], ["O", "4e", 0.0637, 0.6466, 0.3444], ["O", "4e", 0.0991, 0.0717, 0.958], ["O", "4e", 0.2062, 0.5226, 0.7666], ["O", "4e", 0.2077, 0.154, 0.7493], ["O", "4e", 0.2439, 0.169, 0.3925], ["O", "4e", 0.321, 0.6544, 0.5836], ["O", "4e", 0.3673, 0.519, 0.0373], ["O", "4e", 0.3856, 0.6033, 0.1885], ["O", "4e", 0.4616, 0.1724, 0.0218], ["O", "4e", 0.4765, 0.224, 0.6649]], "relaxed_in": "r²SCAN", "starting_structure": "a measured one from the Crystallography Open Database"}, "values": {"host_band_gap_eV": 4.07, "stable_charges": null, "transition_levels": [{"charges": "+3/+2", "above_valence_band_eV": 0.81, "below_conduction_band_eV": 3.26}, {"charges": "+2/-1", "above_valence_band_eV": null, "below_conduction_band_eV": null}]}, "ground_state": {"method": "r²SCAN", "program": "our DFT code", "energy_above_hull_meV_per_atom": 0, "magnetic_order": "none"}, "notes_on_the_results": {"notes": ["Charges from +3 to −1 were calculated, in a supercell of 136 atoms whose images lie 10.7 Å apart. There, at one mean-value k-point, away from Γ, VASP relaxed 19 defect structures with PBEsol, and then, with r²SCAN, the best at each charge that the defect held. A relaxation stops, often at its first step in the second functional, once it is predicted to gain under 4 meV more in the first or 8 meV in the second, and that gain is counted. One that runs out of steps may have up to 50 meV left. The size correction (after Kumagai and Oba) uses a static permittivity of 25 to 30 by axis. Of three sites it is on the one that is lowest at a charge of −1, by 0.25 and 0.28 eV in PBEsol. Its other charges were started only there, and on another site its levels may differ. Of the eleven sites that O has, only three were calculated.", "VASP then ran HSE06 on five of the defect's structures and on the perfect cell, with the atoms held. Those are the states that were stable in r²SCAN or might become so, and the hybrid hasn't tested any other charge. The valence-band top is the perfect cell's highest level, moved by r²SCAN's step from its k-point to the true top, and the gap of 4.1 eV is HSE06's by our DFT code. These values leave out spin–orbit coupling, which narrows the ground state's gap by 0.27 eV.", "The study in r²SCAN has these doubts. The closed shell at a charge of +1 came out unstable beside a stable open one, from whose structure it wasn't started. So a lower form or spin of it may have been missed, and its energy and levels aren't settled. The hybrid ran only on its structures, so a level beside a charge of +1 isn't settled here either.", "As the Fermi level rises through the gap, the defect's charge seems to go from +3 to +2, then −1. (+3/+2) lies 0.81 eV above the valence-band top and 3.26 eV below the conduction-band bottom. (+2/−1) isn't settled, and came out 1.41 eV above the valence-band top and 2.66 eV below the conduction-band bottom. It takes more than one electron at once (negative U), and there the charge +1 lies 0.56 eV higher and 0 lies 0.42 eV higher.", "Counting from the valence-band top, the study from r²SCAN's energies, in the same gap, has (+3/+2) at 0.95 eV; (+2/−1) at 1.32 eV. Not all of that study's levels are settled.", "At a charge of −1, it has 1 Te at 1.92 Å and 2 Bi at 2.16 to 2.24 Å, where O had 1 Te at 1.90 Å and 1 Bi at 2.23 Å. At a charge of +2, with one unpaired electron and 83% of the atoms' spin on one N and one O, it has 1 O at 1.30 Å and 1 Te at 2.07 Å, where O had 1 Te at 1.90 Å and 1 Bi at 2.23 Å (of which 1 Bi is now 4.08 Å away), and lies 1.7 Å off the site, and one O atom has moved 1.5 Å towards the defect's site. At a charge of +3, it has 1 O at 1.23 Å, where O had 1 Te at 1.90 Å and 1 Bi at 2.23 Å (of which 1 Bi is now 4.08 Å away and 1 Te is now 2.14 Å away), and lies 1.7 Å off the site, and one O atom has moved 1.5 Å towards the defect's site.", "At a charge of +3, HSE06 leaves a force of 1.4 eV/Å, net of any in the perfect cell, on an atom, so that state might gain up to some tenths of an eV by relaxing.", "The remaining notes are on the crystal's structure and ground state.", "The ground state's band edges weren't searched for again with spin–orbit coupling, so its gap with that may be too wide."]}, "run_times": {"this_property": ["Our DFT code, r²SCAN single point (68 atoms, 12 k-points): 15 s on 16 vCPUs (AMD EPYC).", "Our DFT code, HSE06 single point with band energies (68 atoms, 4 k-points, bands at 3 k-points): 6.6 min on 32 vCPUs (AMD EPYC).", "Our DFT code, r²SCAN single point with band energies (68 atoms, 24 k-points, bands at 4 k-points): 29 s on 16 vCPUs (AMD EPYC).", "Our DFT code, r²SCAN DFPT Γ-point phonons, permittivity and Born charges with their ground state (68 atoms, 12 k-points, further k-points of its own for the field's response): 11 min on 16 vCPUs (AMD EPYC).", "Our DFT code, r²SCAN DFPT Γ-point phonons with their ground state (68 atoms, 40 k-points): 42 min on 16 vCPUs (AMD EPYC).", "pydefect, finite-size charge corrections, 24 runs: 2 to 5 s each on 4 vCPUs, summing to 72 s.", "Its runs, timed or not, include those on the perfect crystal, and the semilocal search for the defect's structures."]}}